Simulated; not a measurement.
{"step": "Rh(acac)(cod)* → Rh(CH3C(O)CHC(CH2)O)(cod)* + H*", "covered_by": "NH*, 6 in the cell, or 3.8 a nm²", "abbreviations": {"acac": "acetylacetonate, C5H7O2", "cod": "1,5-cyclooctadiene, C8H12"}, "face": "Rh(111)", "about": "Part of a network of reactions for the thermal atomic layer deposition of Rh on itself. The slab was cut from the crystal at rev-vdW-DF2's lattice (a = 3.811 Å), and is 6.6 Å thick, with its lowest 50% of atoms held. In rev-vdW-DF2's tests of this slab with Cl, CO and an adatom, a finer k-mesh than the energies' moved an energy of adsorption by up to 0.01 eV (0.6%), a wider cell (where the site was the same) by 0.04 eV (2.1%), and more held layers by 0.06 eV (3.0%), where the percentages are of those energies' mean size. The clean slab has no moment in rev-vdW-DF2, but r²SCAN+rVV10 has a magnetic state that is 3 meV an atom lower, which isn't used.", "method": "Plane-wave PAW DFT in our DFT code. rev-vdW-DF2 made the structures and vibrations, from starts that learned potentials proposed, and r²SCAN+rVV10, optB88-vdW and RPBE are single points on those structures. optB88-vdW is close kin to rev-vdW-DF2, so their agreement shows little. RPBE has no dispersion, so it binds large fragments too weakly, to the slab and to each other. A star marks what is adsorbed. Energies are electronic, with no zero-point energy unless they say so. PET-MAD ran with D3 dispersion. The slab is Rh100, with its lowest 50 atoms held, in a cell of 1.57 nm² by 25 Å, with a dipole correction. Its k-mesh is 2×2 shifted for structures and 3×3 for energies, which are extrapolated from a Gaussian smearing of 0.2 eV. Each energy had a search for lower electronic states. rev-vdW-DF2's also tested for a magnet, and the other methods have spin only where it found one. In a bond or a structure the slab's atoms are marked (s) and the layer's (l), and z is from the slab's highest atom under the layer alone. Atoms count as bonded within 1.22 times the sum of their covalent radii plus 0.1 Å, and hollows of different stacking aren't told apart. Wavenumbers are with the slab held still, so by the reduced mass the stretch of a bond to one of its atoms is too low, by up to about half where that atom is much the lighter. The layer is held still too, so the stretch of a heavy atom's bond to one of its light atoms can be several times too low. The layer's copies are spectators, and whatever the equation names is added to them. Every structure has that same count, which stay whole on the slab but are arranged anew, and its energy is taken against the layer alone, as its own search arranged it, which needn't be the lowest way. What is added can squeeze the spectators into the rest of a small cell, which can cost more than on a wide face at this coverage. Only a metal atom that is added, bare or in a complex, may bond to spectators, and not if one of its ligands is their like. Any other bond to one counts as another species, and so as another step. Whether such a layer would form, or last at a process's temperature, isn't tested here. Each reactant and product is at its lowest found, in a cell of its own with the whole layer. But Rh(acac)(cod)* was sought by landing the free molecule, so a lower form may lie behind a barrier. A path may pass through such a form, and the values still count from the given one.", "the_layer_alone_in_rev-vdW-DF2": {"copies_by_their_bonds": {"N to 3 Rh": 6}}, "search": "The learned potential PET-MAD began 18 scans and 40 guesses with the bonds half made, tried tops in 112 further arrangements of the spectators, and refined the lowest. DFT tried 3 of its lowest paths, and a lower one may exist. Moves between sites, of the spectators too, are taken to be faster than the step.", "known_errors": ["Against 15 barriers of small molecules on Ru, Rh, Ir and NiAl, derived from measurements (three are those of functionals that match molecular beams, one of them RPBE), the mean absolute error was 0.41 eV (46% of the mean size) in rev-vdW-DF2, 0.50 (55%) in r²SCAN+rVV10, 0.35 (39%) in optB88-vdW and 0.16 (18%) in RPBE. On average rev-vdW-DF2 put the 7 from the gas 0.56 eV (77%) too low, the 5 splittings on the surface 0.29 eV (31%) too low and the 3 recombinations 0.28 eV (22%) too high. In rev-vdW-DF2, 29 differences between them of over 0.2 eV (0.87 on average) were 58% off, and 86% had the right sign. So rev-vdW-DF2 missed our pass mark (0.2 eV and 25%, with differences under 50% off and 85% right in sign). RPBE met it. Trends between faces are barely tested. No measured case had a halogen, a precursor or a large ligand, or was on Mo or a silicide.", "In all 26 whole reactions that were checked against tabulated enthalpies (of metal halides, carbonyls and RuO₄), all four methods put the way from the gaseous precursor to the film too far uphill, by a mean 1.6 to 1.9 eV a molecule (47% to 57% of the mean size). Their spread doesn't show this error, and how it's shared among the steps is unknown.", "That check is of clean faces. Among spectators only two values were checked, water's binding among O on Ru and CO's barrier to burning among O on Rh (with 0.44 of a layer, against the measured 0.5), and the mean absolute error was 0.18 eV (20% of the mean size) in rev-vdW-DF2, 0.33 (37%) in r²SCAN+rVV10, 0.18 (21%) in optB88-vdW and 0.27 (30%) in RPBE. These are too few for a pass.", "A lower arrangement may exist. A fragment that is no step's reactant has seldom had such a start.", "Of 161 random states and tops on covered faces, a search twice as long from another seed found one lower by over 0.1 eV for 29 (18%), by 1.12 eV at most, and only a higher one for 25. It found one for 1 of the 2 that had none.", "In 14 random cases with no spin in the narrower cells, VASP's r²SCAN+rVV10 gave the saddles' heights over their two ends within 0.008 eV of this program's on average (1.0% of their mean size), and 0.04 eV at worst."], "outcome": "The top is a saddle that was converged on DFT's forces, with a negative curvature along its mode. DFT relaxations from its two sides gave the structures before and after it. Those could stop at 0.05 eV/Å, so either may be a shelf and no true minimum.", "top_above_the_reactants_eV": {"covered": {"rev-vdW-DF2": 0.75, "r²SCAN+rVV10": 0.67, "optB88-vdW": 0.85, "RPBE": 0.87, "range": "0.20 eV, 25% of their mean size (0.18 eV without RPBE)"}, "clean": {"rev-vdW-DF2": 0.44, "r²SCAN+rVV10": 0.38, "optB88-vdW": 0.55, "RPBE": 0.55}}, "top_above_the_free_molecule_eV": {"covered": {"rev-vdW-DF2": -1.17, "r²SCAN+rVV10": -1.92, "optB88-vdW": -1.18, "RPBE": 2.27, "range": "4.19 eV, 256% of their mean size (0.75 eV without RPBE)", "signs": "differ, but only by RPBE's"}, "clean": {"rev-vdW-DF2": -2.24, "r²SCAN+rVV10": -2.99, "optB88-vdW": -2.2, "RPBE": 1.06}}, "rise_of_the_top_from_the_clean_face_eV": {"rev-vdW-DF2": 1.08, "r²SCAN+rVV10": 1.07, "optB88-vdW": 1.02, "RPBE": 1.21, "range": "0.19 eV, 17% of their mean size (0.06 eV without RPBE)", "signs": "agree"}, "rates": {"about": "By transition-state theory, at kT/h over the highest in free energy of the top and the two sides, with no tunnelling, diffusion or count of equivalent paths. Where two fragments meet, a constant is per site, and is to be multiplied by both coverages. The adsorbate's atoms vibrate harmonically on a rigid slab, with imaginary modes and those under 50 cm⁻¹ raised to that, which understates the entropy of what is loosely bound. They leave out the layer's own vibrations and the entropy of its arrangements. The products apart have no energy here, so no rise to them is counted.", "°C": [200, 300, 400], "forward": {"rev-vdW-DF2_zero_point_change_to_the_top_eV": -0.16, "rev-vdW-DF2_prefactor_over_the_top_at_300_°C_per_s": "7.2e+12", "log10_rate_constant_per_s": {"rev-vdW-DF2": [6.4, 7.6, 8.4], "r²SCAN+rVV10": [7.3, 8.3, 9.0], "optB88-vdW": [5.4, 6.7, 7.7], "RPBE": [5.2, 6.6, 7.6], "range": [2.1, 1.7, 1.4], "range_without_RPBE": [1.9, 1.6, 1.3]}}, "from_the_gas": {"about": "Of an ideal gas that is trapped at every collision, and then either leaves or takes this step, on 15 sites a nm². It assumes a free way to where the path begins, which may be a ready hole in the layer, so the real chance may be orders of magnitude lower.", "collisions_per_site_and_s_at_10_Pa": [4600.0, 4200.0, 3800.0], "log10_chance_per_collision_if_the_way_in_is_free": {"rev-vdW-DF2": [0.0, 0.0, 0.0], "r²SCAN+rVV10": [0.0, 0.0, 0.0], "optB88-vdW": [0.0, 0.0, 0.0], "RPBE": [-30.0, -26.1, -23.2], "range": [30.0, 26.1, 23.2], "range_without_RPBE": [0.0, 0.0, 0.0]}}}, "in_rev-vdW-DF2": {"apart": {"Rh(acac)(cod)*": "Rh to 2 Rh; C to 1 Rh (×3); O to 1 Rh (×2)"}, "along_the_path": {"before": {"eV_against_the_top_on_the_structures_mesh": -0.5, "parting_C2–H5_Å": 1.1, "bonded": "Rh to 1 Rh; C to 1 Rh (×3); O to 1 Rh (×2)"}, "top": {"eV_against_the_top_on_the_structures_mesh": 0.0, "parting_C2–H5_Å": 1.38, "bonded": "Rh to 1 Rh; C to 1 Rh (×4); H to 1 Rh; O to 1 Rh (×2)"}, "after": {"eV_against_the_top_on_the_structures_mesh": -0.45, "parting_C2–H5_Å": 2.3, "bonded": "Rh to 1 Rh; C to 1 Rh (×2); H to 3 Rh; O to 1 Rh (×2)"}}, "at_the_top": {"bonds_to_the_slab_Å": {"Rh1–Rh(s)": [3.06], "C2–Rh(s)": [2.29], "H5–Rh(s)": [1.75], "C6–Rh(s)": [2.34], "O7–Rh(s)": [2.18], "C8–Rh(s)": [2.14], "C10–Rh(s)": [2.26], "O15–Rh(s)": [2.12]}, "own_bonds_Å": {"C2–H5": 1.38, "C2–C6": 1.46, "Rh1–O7": 2.12, "C6–O7": 1.34, "C6–C8": 1.45, "C8–C10": 1.44, "C10–C11": 1.51, "Rh1–O15": 2.09, "C10–O15": 1.36, "Rh1–C16": 2.11, "Rh1–C18": 2.13, "C16–C18": 1.42, "C18–C20": 1.51, "C20–C23": 1.54, "Rh1–C26": 2.13, "C23–C26": 1.52, "Rh1–C28": 2.1, "C26–C28": 1.42, "C28–C30": 1.51, "C16–C33": 1.52, "C30–C33": 1.53}, "bader_charge_e": -0.41, "bader_charges_e": {"Rh1": 0.65, "C2": -0.09, "C6": 0.57, "O7": -1.06, "C8": -0.08, "C10": 0.52, "C11": 0.02, "O15": -1.03, "C16": -0.08, "C18": -0.08, "C20": 0.04, "C23": 0.04, "C26": -0.09, "C28": -0.07, "C30": 0.06, "C33": 0.05}, "work_function_eV": {"the_layer_alone": 4.21, "with_it": 3.45}, "wavenumbers_cm-1": "674i 47 53 68 76 85 97 124 163 170 175 188 230 234 245 251 260 273 310 337 371 373 377 383 396 414 432 455 486 500 509 539 571 603 664 667 688 765 776 806 808 819 842 853 858 876 877 900 934 961 962 982 985 995 1000 1038 1052 1064 1076 1104 1141 1156 1168 1192 1213 1214 1225 1261 1265 1283 1285 1303 1315 1339 1341 1348 1390 1392 1397 1412 1420 1424 1434 1446 1450 1460 1503 2799 2881 2883 2887 2888 2891 2928 2930 2946 2951 2980 2985 3000 3008 3013 3028 3037 3065", "to_the_nearest_spectators_Å": ["H19–H(l) 2.14", "H14–H(l) 2.26", "H3–H(l) 2.53"], "structure_Å": "Rh1 0.00 0.00 2.71; C2 2.94 3.17 2.38; H3 2.89 4.16 2.86; H4 3.64 2.49 2.87; H5 3.86 3.41 1.36; C6 1.66 2.55 2.08; O7 1.62 1.20 2.05; C8 0.43 3.33 2.16; H9 0.55 4.34 2.56; C10 -0.91 2.83 2.11; C11 -1.98 3.62 2.82; H12 -2.07 3.22 3.85; H13 -2.97 3.51 2.33; H14 -1.73 4.69 2.86; O15 -1.26 1.51 2.01; C16 1.17 -0.72 4.31; H17 1.98 0.02 4.42; C18 1.27 -1.63 3.23; H19 2.15 -1.58 2.57; C20 0.56 -2.96 3.21; H21 1.00 -3.65 3.96; H22 0.75 -3.43 2.22; C23 -0.97 -2.84 3.41; H24 -1.47 -3.54 2.71; H25 -1.26 -3.15 4.43; C26 -1.51 -1.45 3.13; H27 -2.26 -1.40 2.32; C28 -1.55 -0.38 4.06; H29 -2.31 0.38 3.88; C30 -1.03 -0.42 5.48; H31 -0.99 0.62 5.85; H32 -1.74 -0.95 6.15; C33 0.37 -1.04 5.56; H34 0.30 -2.13 5.68; H35 0.90 -0.66 6.45; Rh(s) -0.04 -1.26 -0.08; Rh(s) 2.63 3.36 0.12; Rh(s) 1.30 1.03 -0.10; Rh(s) -0.11 3.45 0.09; Rh(s) -1.41 1.07 -0.06; H(l) 3.85 -0.34 2.20; H(l) -2.77 6.58 2.20; H(l) 2.68 6.59 2.20"}}, "notes": ["In RPBE the reactant lies above the free molecule at this structure, so barriers and rates from that state mean little there."], "doubts": ["The barrier to getting through the layer from the gas has no estimate here, and may be what limits this step."], "run_times": ["a search for a fragment's layers with the learned potential PET-MAD (162 atoms): 2,649 s on 16 vCPUs (AMD EPYC).", "anneals by molecular dynamics, and relaxations with a learned potential, and not DFT (112 atoms): 134 s on one shared H100.", "relaxations with a learned potential, and not DFT (112 atoms): 1 s on one shared H100.", "rev-vdW-DF2 relaxation of a slab in our DFT code, 4 runs (112 atoms): 78 to 91 s each on 16 vCPUs (AMD EPYC).", "rev-vdW-DF2 single point on a slab in our DFT code, with a search for lower electronic states, 4 runs (112 to 147 atoms): 61 to 1,188 s each on 16 vCPUs (AMD EPYC).", "a search for a fragment's poses with the learned potential PET-MAD (135 atoms): 2,110 s on 16 vCPUs (AMD EPYC).", "a search for a step's saddles with the learned potential PET-MAD, 2 runs (135 to 147 atoms): 1,804 to 2,135 s each on 16 vCPUs (AMD EPYC).", "a search for a fragment's poses among spectators with the learned potential PET-MAD (147 atoms): 2,399 s on 16 vCPUs (AMD EPYC).", "rev-vdW-DF2 search for a saddle and its ends in our DFT code, with the learned potential PET-MAD choosing the steps (147 atoms): 1,970 s on 16 vCPUs (AMD EPYC).", "r²SCAN+rVV10 single point on a slab in our DFT code, with a search for lower electronic states, 2 runs (112 to 147 atoms): 282 to 447 s each on 16 vCPUs (AMD EPYC).", "optB88-vdW single point on a slab in our DFT code, with a search for lower electronic states, 2 runs (112 to 147 atoms): 129 to 269 s each on 16 vCPUs (AMD EPYC, Intel Xeon).", "RPBE single point on a slab in our DFT code, with a search for lower electronic states, 2 runs (112 to 147 atoms): 79 to 143 s each on 16 vCPUs (AMD EPYC, Intel Xeon).", "rev-vdW-DF2 force constants of an adsorbate by finite differences in our DFT code, 6 runs (147 atoms): 1,713 to 2,831 s each on 16 vCPUs (AMD EPYC, Intel Xeon)."]}